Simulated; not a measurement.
{"formula": "Zn3In2S6", "space_group": "P3m1", "property": "relaxed structure and ground state", "method": {"name": "r²SCAN", "program": "ABINIT 10.8.3", "in_general": "The crystal is relaxed with density functional theory in ABINIT, a plane-wave PAW code, using r²SCAN, a meta-GGA functional, with spin. DFT starts from a learned potential's guess (PET-MAD or PET-OMat) where that lies near the starting structure, and from the starting structure too where the guess goes far. A few collinear magnetic orders are tried wherever a moment survives, and the relaxation keeps the starting symmetry unless such an order lowers it. All this is at 0 K, for perfectly ordered crystals, without zero-point energy, spin–orbit coupling, a Hubbard U or long-range dispersion forces. ABINIT's PAW files are the JTH set, which was made with PBE."}, "structure": {"cell": {"a": 3.877, "c": 18.25}, "sites": [["Zn", "1a", 0, 0, 0], ["Zn", "1a", 0, 0, 0.4228], ["Zn", "1b", "1/3", "2/3", 0.5899], ["In", "1b", "1/3", "2/3", 0.1843], ["In", "1c", "2/3", "1/3", 0.7962], ["S", "1a", 0, 0, 0.2391], ["S", "1a", 0, 0, 0.557], ["S", "1a", 0, 0, 0.8768], ["S", "1b", "1/3", "2/3", 0.0462], ["S", "1b", "1/3", "2/3", 0.386], ["S", "1b", "1/3", "2/3", 0.7243]], "relaxed_in": "r²SCAN", "starting_structure": "a calculated one from the Materials Project", "before_relaxation": {"space_group": "P3m1", "cell": {"a": 3.906, "c": 18.784}, "sites": [["Zn", "1a", 0, 0, 0], ["Zn", "1a", 0, 0, 0.4266], ["Zn", "1b", "1/3", "2/3", 0.5981], ["In", "1b", "1/3", "2/3", 0.1764], ["In", "1c", "2/3", "1/3", 0.8028], ["S", "1a", 0, 0, 0.2313], ["S", "1a", 0, 0, 0.5636], ["S", "1a", 0, 0, 0.8804], ["S", "1b", "1/3", "2/3", 0.0429], ["S", "1b", "1/3", "2/3", 0.3894], ["S", "1b", "1/3", "2/3", 0.7323]]}}, "values": {"volume_Å3_per_atom": 21.6, "density_g_per_cm3": 4.32, "formation_energy_eV_per_atom": -0.814, "band_gap_eV": 0.23, "least_direct_gap_eV": 0.23, "magnetic_order": "none"}, "notes_on_the_results": {"notes": ["Relaxed Zn₃In₂S₆: space group P3m1, 11 atoms in the primitive cell, 21.60 Å³ per atom, 4.32 g/cm³", "Neighbours: Zn1, Zn2 and Zn3 have 4 S at 2.25 to 2.45 Å [ZnS₄ tetrahedron, angles 105 to 114°]. In1 has 4 S (3 at 2.45 and 1 at 2.52 Å) [InS₄ tetrahedron, angles 105 to 114°]. In2 has 6 S (3 at 2.59 and 3 at 2.68 Å) [InS₆ octahedron, angles 85 to 97°]. S1 has 3 In at 2.45 Å. S2 has 4 Zn (3 at 2.32 and 1 at 2.45 Å). S3 and S6 have 1 Zn at 2.25 to 2.45 Å and 3 In at 2.59 to 2.68 Å. S4 has 3 Zn at 2.39 Å and 1 In at 2.52 Å. S5 has 3 Zn at 2.34 Å. The shortest Zn–Zn distance is 3.78 Å and In–In 3.88 Å.", "The strongest bonds, judged by their lengths, form layers, and the shortest contact between those is Zn–S at 3.35 Å.", "DFT ends in this structure both from the starting structure and from a learned potential's guess.", "Formation energy: −0.814 eV per atom, from hcp Zn (space group P6_3/mmc), fcc In (space group Fm-3m) and orthorhombic S₈ (space group Fddd).", "Magnetism: no moments survive from a start with parallel spins.", "Band gap (r²SCAN): 0.23 eV, direct, at Γ. The valence bands are as high at A, to within 0.01 eV."]}, "run_times": {"this_calculation": ["ABINIT, r²SCAN single point, 4 runs (11 atoms): from 3.2 min to 4.8 min (both of those: 25 k-points, spin-polarised, light settings) on 16 vCPUs (AMD EPYC), summing to 16 min.", "The learned potential PET-OMat, finite-difference Hessian to precondition DFT's relaxation, 3 runs (11 atoms): 7 to 10 s each on 4 vCPUs, summing to 25 s.", "ABINIT, r²SCAN relaxation, 3 runs (11 atoms): from 9.2 min (36 k-points, 4 steps) to 22 min (36 k-points, 7 steps) on 16 vCPUs (AMD EPYC), summing to 46 min.", "ABINIT, r²SCAN single point with band energies (11 atoms, 144 k-points, bands at 91 k-points): 5.3 min on 16 vCPUs (AMD EPYC).", "Together these used 18 vCPU-hours."]}}